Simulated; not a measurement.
{"formula": "Cs2Th2S5", "space_group": "Cmce", "property": "spin–orbit splittings at the band edges", "method": {"name": "r²SCAN with spin–orbit coupling", "program": "dft", "known_error": "In our tests on 11 semiconductors with no atom heavier than tellurium, r²SCAN's split-off energies were typically 5% under the measured ones (in Carrier and Wei, arXiv:cond-mat/0403409), while its gaps are usually too narrow, and its spin splittings have had only one test against measurement (Sakano et al., arXiv:1205.3005)."}, "notes": ["The bands, and so the gap, were made self-consistent with spin–orbit coupling, with no atom moved.", "The crystal has an inversion, which with time reversal keeps every level twofold, so no band's spins are split.", "Coordinates of k are in the reciprocal axes of the conventional cell.", "The remaining notes are on the crystal's structure and ground state.", "The gap in r²SCAN+rVV10 is typically 20 to 30% too narrow, by our tests.", "With spin–orbit coupling a gap in r²SCAN+rVV10 is usually too narrow, so it needn't be nearer the real one than the gap without."], "values": {"r²SCAN_gap_without_the_coupling_eV": 1.54, "r²SCAN_gap_with_the_coupling_eV": 1.42, "valence_top_at": "Γ", "conduction_bottom_at": "zone-boundary point k = (1, 0, 0)", "valence_spin_splitting_meV": 0, "valence_spin_splitting_coefficient_α_eV_Å": 0, "conduction_spin_splitting_meV": 0, "conduction_spin_splitting_coefficient_α_eV_Å": 0}, "structure": {"cell": {"a": 16.712, "b": 7.899, "c": 7.905}, "sites": [["Cs", "8d", 0.2089, 0, 0], ["Th", "8f", 0, 0.1652, 0.3347], ["S", "4a", 0, 0, 0], ["S", "16g", 0.1044, 0.1436, 0.6434]], "relaxed_in": "r²SCAN+rVV10", "starting_structure": "a calculated one from the Alexandria database"}, "ground_state": {"method": "r²SCAN+rVV10", "program": "dft", "energy_above_hull_meV_per_atom": 0, "magnetic_order": "none"}, "notes_on_the_results": {"notes": ["Without the coupling, the valence edge at Γ has three levels within 76 meV. With it, the second pair of levels there lies 202 meV lower than the first, and the third 263 meV lower. The closest fit to one threefold level has a split-off energy of 157 meV. That doesn't count as a value, since the fit misses one of the levels by 83 meV.", "Without the coupling, the conduction edge isn't a threefold level that lies clear of the other bands, so it gets no split-off energy."]}, "run_times": {"this_property": ["r²SCAN single point, 2 runs (18 atoms): 22 s (3×3×3 k-mesh) and 47 s (90 k-points) on 4 vCPUs (Intel Xeon).", "r²SCAN single point with band energies (18 atoms, 3×3×3 k-mesh, bands at 48 k-points): 9 s on 16 vCPUs (AMD EPYC).", "r²SCAN single point with band energies (18 atoms, 3×3×3 k-mesh, bands at 8 k-points): 30 s on 4 vCPUs (Intel Xeon).", "r²SCAN+SOC single point with band energies (18 atoms, 3×3×3 k-mesh, with a search for the band edges over many further k-points): 13 s on 16 vCPUs (AMD EPYC).", "Together these used 12 vCPU-minutes."]}}